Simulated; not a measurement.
{"series": "On SrF₂(111), one Sr atom takes one HCOO after another", "what_changes": "their number", "about": "These values are gathered from the members' own records, and the series may have further members that aren't given here. A pair of members is compared in the methods that have both. The methods disagree on it if two put it in opposite orders, each by more than any stated margin, and it's otherwise too close to tell if one is within that margin. Signs are counted likewise. A percentage is null where the mean size is within the margin. Agreement between methods doesn't show that they're right.", "quantities": [{"quantity": "the energy to take up the last ligand from its acid, in eV", "methods_and_checks": ["A model of a step in thermal atomic layer etching. Materials and reagents are varied systematically, so this pair needn't be a known or workable etch. Each value is the energy of its equation's right side less the left, so a large positive one is a very unfavourable step. What isn't in square brackets is a gas. Each gas is the one written molecule, though some would condense or form dimers, as those of Al and Ga do strongly. Plane-wave PAW DFT, with no zero-point terms. Learned potentials proposed the structures, r²SCAN+rVV10 converged them, and any other method is a single point on those. RPBE has no dispersion term, so can put a state that dispersion binds, as it does a large adsorbed molecule, far too high. This sort missed our check against the temperatures at which chlorosilanes and TiCl₄ begin to etch fluoride powders, which tests only an order. Over 17 cases, the energy of an atom's whole removal from one flat face in r²SCAN+rVV10 put 28 of 38 like pairs (74%) in the measured order, where the mark was 75% and chance gives 50%. Those cases rest on seven slabs, and no other ligand or sort of surface was tested. With two or more ligands on the atom, one search alone can miss a far lower form. "], "members": [{"member": "1", "note": "[surface] + HCOOH → [Sr with 1 HCOO] + HF.", "r²SCAN+rVV10": 0.18, "HSE06-D3(BJ)": 0.1, "rev-vdW-DF2": 0.22, "RPBE": 0.43, "ωB97M-V": 0.16}, {"member": "2", "note": "[Sr with 1 HCOO] + HCOOH → [Sr with 2 HCOO] + HF.", "r²SCAN+rVV10": 0.14, "HSE06-D3(BJ)": 0.08, "rev-vdW-DF2": 0.19, "RPBE": 0.47, "ωB97M-V": 0.11}], "agreement": {"margin": 0.03, "all methods but RPBE": {"on_each_member's_sign": {"agree": 2, "disagree": 0}, "on_each_pair's_order": {"agree": 0, "disagree": 0, "too_close_to_tell": 1}}, "all methods": {"on_each_member's_sign": {"agree": 2, "disagree": 0}, "on_each_pair's_order": {"agree": 0, "disagree": 1}}, "HSE06-D3(BJ) against r²SCAN+rVV10": {"on_each_member's_sign": {"agree": 2, "disagree": 0}, "on_each_pair's_order": {"agree": 0, "disagree": 0, "too_close_to_tell": 1}, "mean_difference": -0.07, "mean_absolute_difference_as_percent_of_the_mean_size": 43.8, "mean_absolute_difference_in_changes_between_members_as_percent_of_their_mean_size": 50.0}, "rev-vdW-DF2 against r²SCAN+rVV10": {"on_each_member's_sign": {"agree": 2, "disagree": 0}, "on_each_pair's_order": {"agree": 0, "disagree": 0, "too_close_to_tell": 1}, "mean_difference": 0.045, "mean_absolute_difference_as_percent_of_the_mean_size": 28.1, "mean_absolute_difference_in_changes_between_members_as_percent_of_their_mean_size": 25.0}, "ωB97M-V against r²SCAN+rVV10": {"on_each_member's_sign": {"agree": 2, "disagree": 0}, "on_each_pair's_order": {"agree": 1, "disagree": 0}, "mean_difference": -0.025, "mean_absolute_difference_as_percent_of_the_mean_size": 15.6, "mean_absolute_difference_in_changes_between_members_as_percent_of_their_mean_size": 25.0}, "RPBE against r²SCAN+rVV10": {"on_each_member's_sign": {"agree": 2, "disagree": 0}, "on_each_pair's_order": {"agree": 0, "disagree": 1}, "mean_difference": 0.29, "mean_absolute_difference_as_percent_of_the_mean_size": 181.2, "mean_absolute_difference_in_changes_between_members_as_percent_of_their_mean_size": 200.0}}}, {"quantity": "the energy for the atom to leave with its ligands, in eV", "methods_and_checks": ["A model of a step in thermal atomic layer etching. Materials and reagents are varied systematically, so this pair needn't be a known or workable etch. Each value is the energy of its equation's right side less the left, so a large positive one is a very unfavourable step. What isn't in square brackets is a gas. Each gas is the one written molecule, though some would condense or form dimers, as those of Al and Ga do strongly. Plane-wave PAW DFT, with no zero-point terms. Learned potentials proposed the structures, r²SCAN+rVV10 converged them, and any other method is a single point on those. RPBE has no dispersion term, so can put a state that dispersion binds, as it does a large adsorbed molecule, far too high. This sort missed our check against the temperatures at which chlorosilanes and TiCl₄ begin to etch fluoride powders, which tests only an order. Over 17 cases, the energy of an atom's whole removal from one flat face in r²SCAN+rVV10 put 28 of 38 like pairs (74%) in the measured order, where the mark was 75% and chance gives 50%. Those cases rest on seven slabs, and no other ligand or sort of surface was tested. With two or more ligands on the atom, one search alone can miss a far lower form. "], "members": [{"member": "1", "note": "[Sr with 1 HCOO] → [vacancy] + SrF(HCOO).", "r²SCAN+rVV10": 6.19, "HSE06-D3(BJ)": 6.12, "rev-vdW-DF2": 5.65, "RPBE": 4.34, "ωB97M-V": 6.27}, {"member": "2", "note": "[Sr with 2 HCOO] → [vacancy] + Sr(HCOO)₂.", "r²SCAN+rVV10": 5.66, "HSE06-D3(BJ)": 5.63, "rev-vdW-DF2": 5.16, "RPBE": 3.63, "ωB97M-V": 5.73}], "agreement": {"margin": 0.03, "all methods but RPBE": {"on_each_member's_sign": {"agree": 2, "disagree": 0}, "on_each_pair's_order": {"agree": 1, "disagree": 0}}, "all methods": {"on_each_member's_sign": {"agree": 2, "disagree": 0}, "on_each_pair's_order": {"agree": 1, "disagree": 0}}, "HSE06-D3(BJ) against r²SCAN+rVV10": {"on_each_member's_sign": {"agree": 2, "disagree": 0}, "on_each_pair's_order": {"agree": 1, "disagree": 0}, "mean_difference": -0.05, "mean_absolute_difference_as_percent_of_the_mean_size": 0.8, "mean_absolute_difference_in_changes_between_members_as_percent_of_their_mean_size": 7.5}, "rev-vdW-DF2 against r²SCAN+rVV10": {"on_each_member's_sign": {"agree": 2, "disagree": 0}, "on_each_pair's_order": {"agree": 1, "disagree": 0}, "mean_difference": -0.52, "mean_absolute_difference_as_percent_of_the_mean_size": 8.8, "mean_absolute_difference_in_changes_between_members_as_percent_of_their_mean_size": 7.5}, "ωB97M-V against r²SCAN+rVV10": {"on_each_member's_sign": {"agree": 2, "disagree": 0}, "on_each_pair's_order": {"agree": 1, "disagree": 0}, "mean_difference": 0.075, "mean_absolute_difference_as_percent_of_the_mean_size": 1.3, "mean_absolute_difference_in_changes_between_members_as_percent_of_their_mean_size": 1.9}, "RPBE against r²SCAN+rVV10": {"on_each_member's_sign": {"agree": 2, "disagree": 0}, "on_each_pair's_order": {"agree": 1, "disagree": 0}, "mean_difference": -1.94, "mean_absolute_difference_as_percent_of_the_mean_size": 32.7, "mean_absolute_difference_in_changes_between_members_as_percent_of_their_mean_size": 34.0}}}, {"quantity": "the energy of the whole removal from this site, in eV", "methods_and_checks": ["A model of a step in thermal atomic layer etching. Materials and reagents are varied systematically, so this pair needn't be a known or workable etch. Each value is the energy of its equation's right side less the left, so a large positive one is a very unfavourable step. What isn't in square brackets is a gas. Each gas is the one written molecule, though some would condense or form dimers, as those of Al and Ga do strongly. Plane-wave PAW DFT, with no zero-point terms. Learned potentials proposed the structures, r²SCAN+rVV10 converged them, and any other method is a single point on those. RPBE has no dispersion term, so can put a state that dispersion binds, as it does a large adsorbed molecule, far too high. This sort missed our check against the temperatures at which chlorosilanes and TiCl₄ begin to etch fluoride powders, which tests only an order. Over 17 cases, the energy of an atom's whole removal from one flat face in r²SCAN+rVV10 put 28 of 38 like pairs (74%) in the measured order, where the mark was 75% and chance gives 50%. Those cases rest on seven slabs, and no other ligand or sort of surface was tested. With two or more ligands on the atom, one search alone can miss a far lower form. "], "members": [{"member": "1", "note": "[surface] + HCOOH → [vacancy] + SrF(HCOO) + HF.", "r²SCAN+rVV10": 6.38, "HSE06-D3(BJ)": 6.22, "rev-vdW-DF2": 5.87, "RPBE": 4.77, "ωB97M-V": 6.43}, {"member": "2", "note": "[surface] + 2 HCOOH → [vacancy] + Sr(HCOO)₂ + 2 HF.", "r²SCAN+rVV10": 5.98, "HSE06-D3(BJ)": 5.81, "rev-vdW-DF2": 5.56, "RPBE": 4.53, "ωB97M-V": 6.0}], "agreement": {"margin": 0.03, "all methods but RPBE": {"on_each_member's_sign": {"agree": 2, "disagree": 0}, "on_each_pair's_order": {"agree": 1, "disagree": 0}}, "all methods": {"on_each_member's_sign": {"agree": 2, "disagree": 0}, "on_each_pair's_order": {"agree": 1, "disagree": 0}}, "HSE06-D3(BJ) against r²SCAN+rVV10": {"on_each_member's_sign": {"agree": 2, "disagree": 0}, "on_each_pair's_order": {"agree": 1, "disagree": 0}, "mean_difference": -0.165, "mean_absolute_difference_as_percent_of_the_mean_size": 2.7, "mean_absolute_difference_in_changes_between_members_as_percent_of_their_mean_size": 2.5}, "rev-vdW-DF2 against r²SCAN+rVV10": {"on_each_member's_sign": {"agree": 2, "disagree": 0}, "on_each_pair's_order": {"agree": 1, "disagree": 0}, "mean_difference": -0.465, "mean_absolute_difference_as_percent_of_the_mean_size": 7.5, "mean_absolute_difference_in_changes_between_members_as_percent_of_their_mean_size": 22.5}, "ωB97M-V against r²SCAN+rVV10": {"on_each_member's_sign": {"agree": 2, "disagree": 0}, "on_each_pair's_order": {"agree": 1, "disagree": 0}, "mean_difference": 0.035, "mean_absolute_difference_as_percent_of_the_mean_size": 0.6, "mean_absolute_difference_in_changes_between_members_as_percent_of_their_mean_size": 7.5}, "RPBE against r²SCAN+rVV10": {"on_each_member's_sign": {"agree": 2, "disagree": 0}, "on_each_pair's_order": {"agree": 1, "disagree": 0}, "mean_difference": -1.53, "mean_absolute_difference_as_percent_of_the_mean_size": 24.8, "mean_absolute_difference_in_changes_between_members_as_percent_of_their_mean_size": 40.0}}}, {"quantity": "the energy of the whole removal from the bulk crystal, in eV", "methods_and_checks": ["A model of a step in thermal atomic layer etching. Materials and reagents are varied systematically, so this pair needn't be a known or workable etch. Each value is the energy of its equation's right side less the left, so a large positive one is a very unfavourable step. What isn't in square brackets is a gas. Each gas is the one written molecule, though some would condense or form dimers, as those of Al and Ga do strongly. Plane-wave PAW DFT, with no zero-point terms. Learned potentials proposed the structures, r²SCAN+rVV10 converged them, and any other method is a single point on those. RPBE has no dispersion term, so can put a state that dispersion binds, as it does a large adsorbed molecule, far too high. This sort missed our check against the temperatures at which chlorosilanes and TiCl₄ begin to etch fluoride powders, which tests only an order. Over 17 cases, the energy of an atom's whole removal from one flat face in r²SCAN+rVV10 put 28 of 38 like pairs (74%) in the measured order, where the mark was 75% and chance gives 50%. Those cases rest on seven slabs, and no other ligand or sort of surface was tested. With two or more ligands on the atom, one search alone can miss a far lower form. "], "members": [{"member": "1", "note": "[Sr's share of the crystal] + HCOOH → SrF(HCOO) + HF.", "r²SCAN+rVV10": 4.22, "HSE06-D3(BJ)": 4.15, "rev-vdW-DF2": 3.85, "RPBE": 3.01, "ωB97M-V": 4.19}, {"member": "2", "note": "[Sr's share of the crystal] + 2 HCOOH → Sr(HCOO)₂ + 2 HF.", "r²SCAN+rVV10": 3.83, "HSE06-D3(BJ)": 3.74, "rev-vdW-DF2": 3.54, "RPBE": 2.77, "ωB97M-V": 3.76}], "agreement": {"margin": 0.03, "all methods but RPBE": {"on_each_member's_sign": {"agree": 2, "disagree": 0}, "on_each_pair's_order": {"agree": 1, "disagree": 0}}, "all methods": {"on_each_member's_sign": {"agree": 2, "disagree": 0}, "on_each_pair's_order": {"agree": 1, "disagree": 0}}, "HSE06-D3(BJ) against r²SCAN+rVV10": {"on_each_member's_sign": {"agree": 2, "disagree": 0}, "on_each_pair's_order": {"agree": 1, "disagree": 0}, "mean_difference": -0.08, "mean_absolute_difference_as_percent_of_the_mean_size": 2.0, "mean_absolute_difference_in_changes_between_members_as_percent_of_their_mean_size": 5.1}, "rev-vdW-DF2 against r²SCAN+rVV10": {"on_each_member's_sign": {"agree": 2, "disagree": 0}, "on_each_pair's_order": {"agree": 1, "disagree": 0}, "mean_difference": -0.33, "mean_absolute_difference_as_percent_of_the_mean_size": 8.2, "mean_absolute_difference_in_changes_between_members_as_percent_of_their_mean_size": 20.5}, "ωB97M-V against r²SCAN+rVV10": {"on_each_member's_sign": {"agree": 2, "disagree": 0}, "on_each_pair's_order": {"agree": 1, "disagree": 0}, "mean_difference": -0.05, "mean_absolute_difference_as_percent_of_the_mean_size": 1.2, "mean_absolute_difference_in_changes_between_members_as_percent_of_their_mean_size": 10.3}, "RPBE against r²SCAN+rVV10": {"on_each_member's_sign": {"agree": 2, "disagree": 0}, "on_each_pair's_order": {"agree": 1, "disagree": 0}, "mean_difference": -1.14, "mean_absolute_difference_as_percent_of_the_mean_size": 28.2, "mean_absolute_difference_in_changes_between_members_as_percent_of_their_mean_size": 38.5}}}]}